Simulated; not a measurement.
{"material": "amorphous SiO₂/largely crystalline HfO₂ with an oxide layer of 75% Al and 25% Ho", "family": "dipole layers between amorphous silica and largely crystalline hafnia", "design": {"dopant": "Al", "codopant": "Ho", "share": 25}, "added_cations_1e14_per_cm2": {"Al": 5.44, "Ho": 1.81}, "method": "Learned potentials made this structure. NEP89 quenched the two films, and PET-MAD relaxed them, and then, with every mass set to 25 u, melted the middle of the stack at 5000 K, held it at 3200 K for 4.5 ps, cooled it to 1400 K in 9 ps and then to 100 K, and relaxed it. r²SCAN in our DFT code at 500 eV (PAW, Γ point, dipole correction) then relaxed it for up to 12 steps, towards 0.12 eV/Å. Atoms tagged 0 stayed where the potentials put them, and those tagged 2 moved as one body. The undoped stacks' and crystalline oxides' values were calculated beforehand in our DFT code, with the same PAW files. A threshold shift is the vacuum step of a blank, which is the same stack with a layer of HfO₂, less this stack's. The learned potential is poor for open 4f shells, so it melted Y in place of Ho, and only the DFT relaxation tells the two apart. There Ho is trivalent, with its 4f electrons held in the core, so their levels are left out of the gap.", "check_against_measurements": "This method missed its check: for six elements, differences between mean shifts were 0.32 V off, where 0.25 was allowed and predicting no change gives 0.44. That supports a large change's direction, and not its size. The other quantities are unchecked. Measured with Al alone, in other stacks: +40 mV for each 10¹⁴/cm² (Suarez-Segovia et al., IEEE Electron Device Letters), and +0.12 V for 0.56 nm of its oxide (Zheng et al., IEEE Transactions on Electron Devices, 2022). No measured shift was compared for Ho.", "limits": "There is no silicon channel, gate metal or fixed charge, and the layer was put at the interface by hand. The potentials have no explicit long-range electrostatics. PET-MAD's energies favour large dipoles more than r²SCAN's do, so it probably exaggerates differences between layers. The slab's free faces can set its gap. The melt's height is fixed by an assumed volume for each oxide, which the added thickness mostly repeats.", "note": "This is one small glass. Its step scatters from glass to glass by 0.6 to 1.2 V, depending on the layer, so only the mean of many is a prediction. A state's shares are as our DFT code divides it among the atoms, and another division would give other shares.", "caution": "Some of these results are doubtful; see the notes after them.", "zero_of_the_shifts": "The blank only adds HfO₂ to HfO₂, which should shift nothing, yet its vacuum step lies 0.26 ± 0.05 V from that of the stack with no layer, for an unknown cause. So the zero of these shifts is unsure by about that much, and those from the blank were mostly more negative than the measured ones.", "threshold_shift_of_all_cells_V": {"mean": 0.084, "standard_error": 0.072, "cells": 127, "mean_from_the_stack_with_no_layer": 0.348}, "r2SCAN": {"vacuum_step_hafnia_less_silica_eV": -1.254, "slab_gap_eV": 4.243, "highest_filled_state_shares": {"O": 0.95, "Si": 0.0, "Hf": 0.05, "Al": 0.0, "Ho": 0.0}, "lowest_empty_state_shares": {"O": 0.4, "Si": 0.0, "Hf": 0.58, "Al": 0.02, "Ho": 0.0}, "threshold_shift_V": -0.265, "largest_force_left_eV_per_angstrom": 0.092, "dopants": {"Al": {"effective_coordination_number": 3.86, "oxygen_bond_angstrom": 1.772, "share_of_its_oxygens_on_Si": 0.47, "share_of_its_oxygens_on_Hf": 0.53}, "Ho": {"effective_coordination_number": 5.74, "oxygen_bond_angstrom": 2.284, "share_of_its_oxygens_on_Si": 0.3, "share_of_its_oxygens_on_Hf": 0.7}}, "Si_O_Si_bridges": 43, "oxygens_on_one_Si": 10, "O_O_bonds": 0}, "structure_from_the_learned_potentials": {"cell_angstrom": [10.5, 10.5, 29.0], "elements": "O Si O Si O O O Si O O Si Si O O Si Si O Si O Si O O O O O O Si O O Si Si O Si O O O O O O O O O Si O Si Si Si Si O O O O O O O O Si Si O O O O Si Si O O Si O O O O Si O O Hf O Hf O O O O O O O Hf Hf O Hf O O O O O O O O O O O Hf O Hf O O O Hf Hf O Hf O Hf O O O O Hf O O O O O Hf Hf Hf O Hf O Hf O O O O O Hf Hf O Hf Hf Hf O Hf O Hf O Al O O O Al Ho O O O O Ho Al O Al Al Al O O O O", "tags": "10011010111001110001011000111001110010000001100101111000100010110011111012112111111111122212211122222221211122212221212122211111222121122221112211111111111111111111", "positions_angstrom": [[5.395, 0.919, 12.365], [8.084, 5.656, 6.75], [2.458, 1.23, 7.946], [0.648, 1.67, 12.117], [4.144, 6.083, 10.065], [4.621, 7.228, 5.655], [2.428, 3.244, 9.974], [8.967, 0.831, 7.334], [0.355, 5.038, 11.631], [5.72, 7.954, 10.452], [2.902, 3.501, 11.486], [7.81, 8.662, 6.952], [7.625, 8.585, 8.585], [6.141, 5.708, 11.898], [1.458, 6.065, 12.146], [6.517, 9.101, 9.678], [8.011, 5.58, 8.379], [2.859, 3.557, 5.917], [8.404, 7.239, 6.423], [5.095, 6.698, 11.236], [5.014, 1.647, 7.393], [8.535, 8.496, 13.064], [9.901, 2.638, 11.713], [6.356, 9.006, 6.32], [0.539, 3.223, 8.115], [4.599, 8.04, 8.118], [5.747, 2.264, 11.505], [8.505, 7.233, 10.703], [4.15, 7.265, 12.439], [5.016, 5.669, 6.069], [3.93, 6.607, 8.545], [7.391, 9.688, 10.916], [1.232, 7.386, 9.4], [1.167, 6.449, 13.682], [9.648, 1.973, 6.386], [4.716, 5.544, 7.647], [8.69, 4.686, 10.521], [10.43, 6.488, 9.102], [6.643, 5.344, 5.985], [5.637, 10.237, 8.908], [2.336, 6.854, 8.303], [2.965, 3.714, 7.529], [6.07, 1.26, 8.54], [6.987, 3.005, 12.139], [4.592, 7.921, 13.847], [10.417, 3.417, 6.596], [4.815, 8.59, 6.589], [8.559, 8.68, 11.477], [9.85, 0.458, 8.629], [9.875, 9.47, 11.04], [6.734, 10.468, 14.506], [2.011, 2.538, 12.414], [1.656, 7.164, 10.976], [3.967, 4.629, 5.322], [7.546, 1.38, 7.893], [0.984, 8.976, 9.194], [5.194, 0.349, 13.86], [3.644, 0.997, 6.804], [3.87, 9.921, 6.374], [9.304, 4.615, 6.365], [4.453, 3.231, 11.7], [1.226, 3.705, 5.614], [8.925, 6.05, 9.655], [9.516, 4.184, 11.801], [8.76, 9.914, 6.547], [3.258, 1.998, 5.558], [0.153, 10.213, 9.846], [6.113, 7.706, 14.23], [5.933, 2.074, 9.913], [6.693, 4.289, 14.632], [0.326, 1.094, 13.571], [2.073, 2.758, 8.481], [1.595, 2.548, 20.054], [3.235, 9.181, 21.856], [8.258, 9.008, 17.802], [9.026, 2.438, 15.257], [1.482, 8.067, 22.141], [10.421, 3.053, 17.952], [1.646, 5.948, 16.387], [8.775, 4.637, 13.218], [9.214, 0.076, 16.387], [8.389, 8.207, 15.853], [9.5, 10.436, 18.786], [4.757, 2.654, 19.85], [4.967, 8.996, 18.152], [3.026, 6.515, 19.55], [6.64, 7.76, 18.012], [10.233, 0.154, 23.244], [8.482, 4.251, 23.67], [4.981, 4.251, 23.678], [1.522, 7.847, 20.057], [8.484, 1.445, 23.619], [1.485, 9.505, 23.668], [4.958, 7.432, 19.928], [8.659, 2.75, 19.862], [6.422, 4.821, 18.578], [10.232, 9.181, 21.855], [8.481, 9.503, 23.67], [4.982, 6.694, 23.621], [3.234, 5.401, 23.246], [10.23, 1.404, 21.66], [3.235, 0.15, 23.247], [1.48, 6.695, 23.613], [3.711, 9.634, 16.602], [1.479, 1.447, 23.617], [10.266, 6.926, 19.532], [10.333, 1.641, 19.534], [3.66, 4.092, 16.458], [6.733, 0.152, 23.247], [3.235, 3.931, 21.855], [8.481, 2.816, 22.144], [8.403, 7.983, 19.911], [6.729, 3.932, 21.857], [3.234, 1.404, 21.664], [4.983, 9.502, 23.674], [0.536, 10.033, 17.249], [6.727, 6.655, 21.664], [3.435, 4.71, 18.807], [6.73, 9.183, 21.854], [10.116, 8.005, 17.803], [10.232, 6.653, 21.66], [8.481, 8.066, 22.144], [6.731, 5.4, 23.248], [1.727, 4.253, 17.458], [6.991, 2.671, 17.247], [7.568, 1.124, 16.078], [3.457, 7.55, 17.874], [6.856, 6.513, 19.567], [1.485, 4.253, 23.67], [3.234, 6.654, 21.663], [4.986, 1.445, 23.623], [3.736, 1.779, 17.631], [8.484, 6.692, 23.614], [3.261, 1.257, 19.581], [4.935, 3.515, 18.007], [10.234, 3.929, 21.855], [4.983, 8.064, 22.145], [1.484, 2.815, 22.143], [10.234, 5.401, 23.243], [1.234, 8.622, 15.977], [8.478, 3.907, 18.151], [1.538, 0.333, 18.766], [4.982, 2.814, 22.147], [6.731, 1.406, 21.663], [0.36, 2.017, 15.073], [1.213, 3.544, 15.411], [3.652, 7.189, 14.968], [4.471, 1.311, 14.933], [7.494, 8.698, 14.425], [2.785, 4.995, 14.676], [4.423, 10.154, 19.546], [1.108, 5.557, 18.953], [0.975, 0.804, 10.755], [9.021, 5.029, 16.346], [10.276, 6.924, 15.601], [2.822, 7.995, 16.288], [8.749, 5.548, 19.272], [6.878, 4.547, 12.925], [8.384, 4.1, 14.981], [3.31, 0.846, 16.183], [2.747, 4.984, 12.235], [4.295, 9.512, 13.763], [6.657, 10.251, 17.376], [1.49, 0.935, 16.057]]}, "structure_after_r2SCAN": {"cell_angstrom": [10.5, 10.5, 29.0], "elements": "O Si O Si O O O Si O O Si Si O O Si Si O Si O Si O O O O O O Si O O Si Si O Si O O O O O O O O O Si O Si Si Si Si O O O O O O O O Si Si O O O O Si Si O O Si O O O O Si O O Hf O Hf O O O O O O O Hf Hf O Hf O O O O O O O O O O O Hf O Hf O O O Hf Hf O Hf O Hf O O O O Hf O O O O O Hf Hf Hf O Hf O Hf O O O O O Hf Hf O Hf Hf Hf O Hf O Hf O Al O O O Al Ho O O O O Ho Al O Al Al Al O O O O", "tags": "10011010111001110001011000111001110010000001100101111000100010110011111012112111111111122212211122222221211122212221212122211111222121122221112211111111111111111111", "positions_angstrom": [[5.424, 0.886, 12.241], [8.084, 5.656, 6.75], [2.458, 1.23, 7.946], [0.704, 1.643, 12.058], [4.156, 6.049, 10.044], [4.621, 7.228, 5.655], [2.459, 3.239, 9.962], [8.967, 0.831, 7.334], [0.416, 5.009, 11.527], [5.746, 7.92, 10.415], [2.943, 3.492, 11.469], [7.81, 8.662, 6.952], [7.625, 8.585, 8.585], [6.195, 5.662, 11.825], [1.483, 6.053, 12.078], [6.521, 9.099, 9.675], [8.011, 5.58, 8.379], [2.859, 3.557, 5.917], [8.404, 7.239, 6.423], [5.138, 6.653, 11.186], [5.014, 1.647, 7.393], [8.616, 8.445, 13.022], [9.965, 2.612, 11.63], [6.356, 9.006, 6.32], [0.539, 3.223, 8.115], [4.599, 8.04, 8.118], [5.775, 2.267, 11.463], [8.532, 7.224, 10.685], [4.198, 7.212, 12.385], [5.016, 5.669, 6.069], [3.93, 6.607, 8.545], [7.393, 9.663, 10.923], [1.231, 7.391, 9.382], [1.161, 6.449, 13.597], [9.648, 1.973, 6.386], [4.716, 5.544, 7.647], [8.722, 4.658, 10.472], [10.43, 6.488, 9.102], [6.643, 5.344, 5.985], [5.637, 10.237, 8.908], [2.336, 6.854, 8.303], [2.965, 3.714, 7.529], [6.07, 1.26, 8.54], [7.041, 2.961, 12.098], [4.64, 7.91, 13.764], [10.417, 3.417, 6.596], [4.815, 8.59, 6.589], [8.591, 8.67, 11.445], [9.85, 0.458, 8.629], [9.879, 9.508, 11.023], [6.797, 10.435, 14.356], [2.057, 2.515, 12.382], [1.684, 7.176, 10.944], [3.967, 4.629, 5.322], [7.546, 1.38, 7.893], [0.984, 8.976, 9.194], [5.258, 0.318, 13.736], [3.644, 0.997, 6.804], [3.87, 9.921, 6.374], [9.304, 4.615, 6.365], [4.494, 3.24, 11.705], [1.226, 3.705, 5.614], [8.936, 6.042, 9.639], [9.582, 4.155, 11.72], [8.76, 9.914, 6.547], [3.258, 1.998, 5.558], [0.17, 10.22, 9.824], [6.159, 7.7, 14.155], [5.924, 2.122, 9.87], [6.788, 4.276, 14.555], [0.361, 1.058, 13.495], [2.073, 2.758, 8.481], [1.682, 2.612, 19.834], [3.316, 9.249, 21.646], [8.324, 9.049, 17.657], [9.111, 2.461, 15.136], [1.564, 8.135, 21.932], [10.476, 3.08, 17.768], [1.691, 5.978, 16.262], [8.85, 4.625, 13.125], [9.26, 0.099, 16.23], [8.456, 8.208, 15.746], [9.578, 10.49, 18.619], [4.838, 2.705, 19.652], [5.037, 9.025, 17.982], [3.095, 6.552, 19.366], [6.707, 7.791, 17.823], [10.315, 0.222, 23.035], [8.564, 4.319, 23.461], [5.062, 4.319, 23.468], [1.596, 7.897, 19.852], [8.566, 1.513, 23.41], [1.567, 9.573, 23.458], [5.033, 7.503, 19.734], [8.739, 2.802, 19.687], [6.498, 4.868, 18.389], [10.314, 9.249, 21.645], [8.563, 9.571, 23.461], [5.064, 6.762, 23.411], [3.316, 5.469, 23.037], [10.312, 1.472, 21.45], [3.316, 0.218, 23.037], [1.561, 6.763, 23.404], [3.755, 9.664, 16.446], [1.56, 1.515, 23.407], [10.347, 6.961, 19.339], [10.417, 1.689, 19.34], [3.717, 4.129, 16.291], [6.815, 0.22, 23.037], [3.317, 3.999, 21.646], [8.563, 2.884, 21.935], [8.478, 8.034, 19.713], [6.81, 4.0, 21.647], [3.316, 1.472, 21.455], [5.065, 9.57, 23.464], [0.593, 10.063, 17.077], [6.809, 6.723, 21.455], [3.507, 4.75, 18.63], [6.812, 9.251, 21.645], [10.199, 8.054, 17.631], [10.314, 6.721, 21.45], [8.563, 8.134, 21.934], [6.813, 5.468, 23.039], [1.789, 4.271, 17.326], [7.062, 2.693, 17.083], [7.618, 1.152, 15.911], [3.526, 7.578, 17.706], [6.932, 6.559, 19.37], [1.567, 4.321, 23.46], [3.316, 6.722, 21.453], [5.068, 1.513, 23.413], [3.787, 1.836, 17.452], [8.566, 6.76, 23.405], [3.34, 1.298, 19.385], [5.012, 3.564, 17.816], [10.316, 3.997, 21.646], [5.064, 8.132, 21.936], [1.566, 2.883, 21.933], [10.315, 5.469, 23.034], [1.284, 8.649, 15.798], [8.528, 3.947, 17.997], [1.616, 0.366, 18.584], [5.064, 2.882, 21.937], [6.813, 1.474, 21.453], [0.429, 2.049, 14.956], [1.272, 3.58, 15.263], [3.691, 7.19, 14.87], [4.585, 1.307, 14.814], [7.546, 8.684, 14.342], [2.808, 5.036, 14.583], [4.514, 10.205, 19.356], [1.178, 5.581, 18.806], [1.043, 0.791, 10.696], [9.12, 5.074, 16.212], [10.336, 6.958, 15.453], [2.857, 8.027, 16.149], [8.814, 5.594, 19.101], [6.951, 4.518, 12.851], [8.484, 4.119, 14.88], [3.377, 0.874, 16.03], [2.773, 4.98, 12.191], [4.338, 9.496, 13.631], [6.721, 10.289, 17.206], [1.565, 0.974, 15.909]]}, "notes_on_the_results": {"known_limit": "Where our DFT code holds a lanthanide's 4f shell in the core, it uses pslibrary's PAW files with an added f projector. That projector was set by agreement with VASP, so a repeat in VASP isn't wholly independent. "}, "run_times": ["melt and quench of 2 cells with the learned potential PET-MAD, 64 runs (164 atoms): 3,241 to 6,886 s each on 4 vCPUs (AMD EPYC, Intel Xeon).", "r²SCAN relaxation in our DFT code, 128 runs (164 atoms): 120 to 968 s each on 16 vCPUs (AMD EPYC, Intel Xeon).", "HSE06 single point in our DFT code, 4 runs (164 atoms): 566 to 756 s each on 16 vCPUs (AMD EPYC, Intel Xeon)."]}